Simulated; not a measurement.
{"series": "interstitial C in a stack of amorphous Al₂O₃ on amorphous InGaZn₄O₇, by its depth at interface 2, amorphous InGaZn₄O₇ over amorphous Al₂O₃", "what_changes": "its depth, and with it the local bonds and strain, and the potential of any built-in field, which in a glass is an accident of this small cell", "about": "These values are gathered from the members' own records, and the series may have further members that aren't given here. A pair of members is compared in the methods that have both. The methods disagree on it if two put it in opposite orders, each by more than any stated margin, and it's otherwise too close to tell if one is within that margin. Signs are counted likewise. A percentage is null where the mean size is within the margin. Agreement between methods doesn't show that they're right.", "quantities": [{"quantity": "the formation energy of charge +2, in eV, with atoms exchanged with their elements and the Fermi level at the valence edge of amorphous InGaZn₄O₇"}, {"quantity": "the level +2/+1, in eV over the valence edge of amorphous InGaZn₄O₇", "methods_and_checks": ["Plane-wave PAW DFT, with waves that fade out about a cutoff of 510 eV and end at 561, the one k-point (¼, ¼, ¼) and 0.01 eV of Gaussian smearing. The meta-GGA r²SCAN and the screened hybrid HSE06 each relaxed all the atoms, at a fixed lattice. Each cell is a periodic stack of 200 to 350 atoms or so, and a charge's images are corrected for in a model of layered dielectrics. Each charge has the lowest form that a search found near that site with the charge kept at the defect. Where a level lies outside the stack's gap, one of its charges is only metastable, and may lie several eV over a form that gives its carrier to the bands. A layer's band edges are calculated apart, in the same functional on a k-mesh, and lined up by the potential at its inner atoms. They are the bulk material's, and lack a thin layer's confinement, though a monolayer's are those of the lone sheet. A crystal's have r²SCAN's shift from spin–orbit coupling, which nothing else has, and a glass's lie in the tails of its bands. Against 10 measured levels of dangling bonds at Si and SiC under SiO₂, HSE06 was 0.58 eV off on average (28% of the gap). That failed our check, as it did no better between like cases than predicting no change. On Si its +1/0 levels were on average 0.31 eV too low (28%), and its 0/−1 levels 0.13 eV too high (12%). Against 46 measured levels of main-group defects in bulk crystals, placed in the middle of such stacks' channels, HSE06 gave a value for 43, and was 0.13 eV off on average (7% of the gap). That missed our marks, but beat predicting no change between like cases. Against 24 measured levels of transition metals placed likewise, HSE06 was 0.18 eV off on average (13% of the gap). That passed our check. Against 9 measured levels in insulators, which are less surely assigned, HSE06 gave a value for 7, and was 0.54 eV off on average (8% of the insulator's calculated gap), mostly too low. That missed our marks, but beat predicting no change between like cases. Against 36 measured valence offsets at insulators, HSE06 was 0.73 eV off on average (36% of their size), mostly too low. That missed our marks, but beat predicting no change between like cases. HSE06's isotropic hyperfine couplings were a median of 22% from 9 measured ones. That missed our marks, but beat predicting no change between like cases."], "members": [{"member": "in charge +2, 2.8 Å into the amorphous Al₂O₃ from interface 2, amorphous InGaZn₄O₇ over amorphous Al₂O₃; in charge +1, 2.0 Å into the amorphous Al₂O₃ from interface 2, amorphous InGaZn₄O₇ over amorphous Al₂O₃ (started beside O129)", "note": "In HSE06 these two charges are never the lowest together. In HSE06's charge +2 the stack has rebonded well beyond the defect, and an atom over 5 Å away has moved by over 1 Å. Its energy and levels include that rearrangement. A cell of twice the area moves HSE06's energy of charge +1 by -0.17 eV, so the values aren't converged to better than that. In HSE06's charge +2 the atoms that have moved or rebonded reach nearly or right across the cell, so that form may need its own periodic images. ", "HSE06": 4.19, "HISS": 4.81, "TASK": 2.85, "r²SCAN": 3.1}, {"member": "in charge +2, 0.7 Å into the amorphous InGaZn₄O₇ from interface 2, amorphous InGaZn₄O₇ over amorphous Al₂O₃; in charge +1, 1.4 Å into the amorphous Al₂O₃ from interface 2, amorphous InGaZn₄O₇ over amorphous Al₂O₃ (started beside O109)", "note": "In HSE06 these two charges are never the lowest together. In HSE06 these atoms have left their sites in the clean stack, by up to 1.9 Å: in charge +1 and 0, Al152. The energies and levels of such a charge include that rearrangement. In a cell of twice the area, charge +2 relaxed to other bonds, which is part of its change there. In HSE06's charge +1 and 0 the atoms that have moved or rebonded reach nearly or right across the cell, so that form may need its own periodic images. "}, {"member": "in charge +2, 0.4 Å into the amorphous Al₂O₃ from interface 2, amorphous InGaZn₄O₇ over amorphous Al₂O₃; in charge +1, 0.1 Å into the amorphous Al₂O₃ from interface 2, amorphous InGaZn₄O₇ over amorphous Al₂O₃ (started beside O113)", "note": "In HSE06 these two charges are never the lowest together. In HSE06 these atoms have left their sites in the clean stack, by up to 2.2 Å: in charge +3 and +2, Al152; in charge +1 and 0, O82. The energies and levels of such a charge include that rearrangement. In HSE06's charge +3 and +2 the added atom has pushed one of the stack's own over 2 Å away. The place given is the added atom's, and the trap may lie several Å from it.", "HSE06": 4.78, "HISS": 5.45, "TASK": 3.63, "r²SCAN": 3.59}]}, {"quantity": "the level +2/0, in eV over the valence edge of amorphous InGaZn₄O₇", "methods_and_checks": ["Plane-wave PAW DFT, with waves that fade out about a cutoff of 510 eV and end at 561, the one k-point (¼, ¼, ¼) and 0.01 eV of Gaussian smearing. The meta-GGA r²SCAN and the screened hybrid HSE06 each relaxed all the atoms, at a fixed lattice. Each cell is a periodic stack of 200 to 350 atoms or so, and a charge's images are corrected for in a model of layered dielectrics. Each charge has the lowest form that a search found near that site with the charge kept at the defect. Where a level lies outside the stack's gap, one of its charges is only metastable, and may lie several eV over a form that gives its carrier to the bands. A layer's band edges are calculated apart, in the same functional on a k-mesh, and lined up by the potential at its inner atoms. They are the bulk material's, and lack a thin layer's confinement, though a monolayer's are those of the lone sheet. A crystal's have r²SCAN's shift from spin–orbit coupling, which nothing else has, and a glass's lie in the tails of its bands. Against 10 measured levels of dangling bonds at Si and SiC under SiO₂, HSE06 was 0.58 eV off on average (28% of the gap). That failed our check, as it did no better between like cases than predicting no change. On Si its +1/0 levels were on average 0.31 eV too low (28%), and its 0/−1 levels 0.13 eV too high (12%). Against 46 measured levels of main-group defects in bulk crystals, placed in the middle of such stacks' channels, HSE06 gave a value for 43, and was 0.13 eV off on average (7% of the gap). That missed our marks, but beat predicting no change between like cases. Against 24 measured levels of transition metals placed likewise, HSE06 was 0.18 eV off on average (13% of the gap). That passed our check. Against 9 measured levels in insulators, which are less surely assigned, HSE06 gave a value for 7, and was 0.54 eV off on average (8% of the insulator's calculated gap), mostly too low. That missed our marks, but beat predicting no change between like cases. Against 36 measured valence offsets at insulators, HSE06 was 0.73 eV off on average (36% of their size), mostly too low. That missed our marks, but beat predicting no change between like cases. HSE06's isotropic hyperfine couplings were a median of 22% from 9 measured ones. That missed our marks, but beat predicting no change between like cases."], "members": [{"member": "in charge +2, 2.8 Å into the amorphous Al₂O₃ from interface 2, amorphous InGaZn₄O₇ over amorphous Al₂O₃; in charge 0, 2.0 Å into the amorphous Al₂O₃ from interface 2, amorphous InGaZn₄O₇ over amorphous Al₂O₃ (started beside O129)", "note": "In HSE06's charge +2 the stack has rebonded well beyond the defect, and an atom over 5 Å away has moved by over 1 Å. Its energy and levels include that rearrangement. A cell of twice the area moves HSE06's energy of charge +1 by -0.17 eV, so the values aren't converged to better than that. In HSE06's charge +2 the atoms that have moved or rebonded reach nearly or right across the cell, so that form may need its own periodic images. ", "HSE06": 3.4, "HISS": 4.0, "TASK": 2.42, "r²SCAN": 2.45}, {"member": "in charge +2, 0.7 Å into the amorphous InGaZn₄O₇ from interface 2, amorphous InGaZn₄O₇ over amorphous Al₂O₃; in charge 0, 1.3 Å into the amorphous Al₂O₃ from interface 2, amorphous InGaZn₄O₇ over amorphous Al₂O₃ (started beside O109)", "note": "In HSE06 these atoms have left their sites in the clean stack, by up to 1.9 Å: in charge +1 and 0, Al152. The energies and levels of such a charge include that rearrangement. In a cell of twice the area, charge +2 relaxed to other bonds, which is part of its change there. In HSE06's charge +1 and 0 the atoms that have moved or rebonded reach nearly or right across the cell, so that form may need its own periodic images. "}, {"member": "in charge +2, 0.4 Å into the amorphous Al₂O₃ from interface 2, amorphous InGaZn₄O₇ over amorphous Al₂O₃; in charge 0, 0.1 Å into the amorphous Al₂O₃ from interface 2, amorphous InGaZn₄O₇ over amorphous Al₂O₃ (started beside O113)", "note": "In HSE06 these atoms have left their sites in the clean stack, by up to 2.2 Å: in charge +3 and +2, Al152; in charge +1 and 0, O82. The energies and levels of such a charge include that rearrangement. In HSE06's charge +3 and +2 the added atom has pushed one of the stack's own over 2 Å away. The place given is the added atom's, and the trap may lie several Å from it.", "HSE06": 3.8, "HISS": 4.45, "TASK": 2.86, "r²SCAN": 2.74}]}, {"quantity": "the formation energy of charge +1, in eV, with atoms exchanged with their elements and the Fermi level at the valence edge of amorphous InGaZn₄O₇"}, {"quantity": "the level +1/0, in eV over the valence edge of amorphous InGaZn₄O₇", "methods_and_checks": ["Plane-wave PAW DFT, with waves that fade out about a cutoff of 510 eV and end at 561, the one k-point (¼, ¼, ¼) and 0.01 eV of Gaussian smearing. The meta-GGA r²SCAN and the screened hybrid HSE06 each relaxed all the atoms, at a fixed lattice. Each cell is a periodic stack of 200 to 350 atoms or so, and a charge's images are corrected for in a model of layered dielectrics. Each charge has the lowest form that a search found near that site with the charge kept at the defect. Where a level lies outside the stack's gap, one of its charges is only metastable, and may lie several eV over a form that gives its carrier to the bands. A layer's band edges are calculated apart, in the same functional on a k-mesh, and lined up by the potential at its inner atoms. They are the bulk material's, and lack a thin layer's confinement, though a monolayer's are those of the lone sheet. A crystal's have r²SCAN's shift from spin–orbit coupling, which nothing else has, and a glass's lie in the tails of its bands. Against 10 measured levels of dangling bonds at Si and SiC under SiO₂, HSE06 was 0.58 eV off on average (28% of the gap). That failed our check, as it did no better between like cases than predicting no change. On Si its +1/0 levels were on average 0.31 eV too low (28%), and its 0/−1 levels 0.13 eV too high (12%). Against 46 measured levels of main-group defects in bulk crystals, placed in the middle of such stacks' channels, HSE06 gave a value for 43, and was 0.13 eV off on average (7% of the gap). That missed our marks, but beat predicting no change between like cases. Against 24 measured levels of transition metals placed likewise, HSE06 was 0.18 eV off on average (13% of the gap). That passed our check. Against 9 measured levels in insulators, which are less surely assigned, HSE06 gave a value for 7, and was 0.54 eV off on average (8% of the insulator's calculated gap), mostly too low. That missed our marks, but beat predicting no change between like cases. Against 36 measured valence offsets at insulators, HSE06 was 0.73 eV off on average (36% of their size), mostly too low. That missed our marks, but beat predicting no change between like cases. HSE06's isotropic hyperfine couplings were a median of 22% from 9 measured ones. That missed our marks, but beat predicting no change between like cases."], "members": [{"member": "in charge +1, 2.0 Å into the amorphous Al₂O₃ from interface 2, amorphous InGaZn₄O₇ over amorphous Al₂O₃; in charge 0, 2.0 Å into the amorphous Al₂O₃ from interface 2, amorphous InGaZn₄O₇ over amorphous Al₂O₃ (started beside O129)", "note": "In HSE06 these two charges are never the lowest together. In HSE06's charge +2 the stack has rebonded well beyond the defect, and an atom over 5 Å away has moved by over 1 Å. Its energy and levels include that rearrangement. A cell of twice the area moves HSE06's energy of charge +1 by -0.17 eV, so the values aren't converged to better than that. In HSE06's charge +2 the atoms that have moved or rebonded reach nearly or right across the cell, so that form may need its own periodic images. ", "HSE06": 2.62, "HISS": 3.18, "TASK": 2.0, "r²SCAN": 1.8}, {"member": "in charge +1, 1.4 Å into the amorphous Al₂O₃ from interface 2, amorphous InGaZn₄O₇ over amorphous Al₂O₃; in charge 0, 1.3 Å into the amorphous Al₂O₃ from interface 2, amorphous InGaZn₄O₇ over amorphous Al₂O₃ (started beside O109)", "note": "In HSE06 these two charges are never the lowest together. In HSE06 these atoms have left their sites in the clean stack, by up to 1.9 Å: in charge +1 and 0, Al152. The energies and levels of such a charge include that rearrangement. In a cell of twice the area, charge +2 relaxed to other bonds, which is part of its change there. In HSE06's charge +1 and 0 the atoms that have moved or rebonded reach nearly or right across the cell, so that form may need its own periodic images. ", "HSE06": 2.5, "HISS": 3.07, "TASK": 1.9, "r²SCAN": 1.67}, {"member": "in charge +1, 0.1 Å into the amorphous Al₂O₃ from interface 2, amorphous InGaZn₄O₇ over amorphous Al₂O₃; in charge 0, 0.1 Å into the amorphous Al₂O₃ from interface 2, amorphous InGaZn₄O₇ over amorphous Al₂O₃ (started beside O113)", "note": "In HSE06 these two charges are never the lowest together. In HSE06 these atoms have left their sites in the clean stack, by up to 2.2 Å: in charge +3 and +2, Al152; in charge +1 and 0, O82. The energies and levels of such a charge include that rearrangement. In HSE06's charge +3 and +2 the added atom has pushed one of the stack's own over 2 Å away. The place given is the added atom's, and the trap may lie several Å from it.", "HSE06": 2.82, "HISS": 3.45, "TASK": 2.1, "r²SCAN": 1.89}], "agreement": {"margin": 0.05, "HISS against HSE06": {"on_each_member's_sign": {"agree": 3, "disagree": 0}, "on_each_pair's_order": {"agree": 3, "disagree": 0}, "mean_difference": 0.587, "mean_absolute_difference_as_percent_of_the_mean_size": 22.2, "mean_absolute_difference_in_changes_between_members_as_percent_of_their_mean_size": 21.9}, "TASK against HSE06": {"on_each_member's_sign": {"agree": 3, "disagree": 0}, "on_each_pair's_order": {"agree": 3, "disagree": 0}, "mean_difference": -0.647, "mean_absolute_difference_as_percent_of_the_mean_size": 24.4, "mean_absolute_difference_in_changes_between_members_as_percent_of_their_mean_size": 37.5}, "r²SCAN against HSE06": {"on_each_member's_sign": {"agree": 3, "disagree": 0}, "on_each_pair's_order": {"agree": 3, "disagree": 0}, "mean_difference": -0.86, "mean_absolute_difference_as_percent_of_the_mean_size": 32.5, "mean_absolute_difference_in_changes_between_members_as_percent_of_their_mean_size": 34.4}}}, {"quantity": "the formation energy of charge 0, in eV, with atoms exchanged with their elements"}, {"quantity": "the formation energy of charge +3, in eV, with atoms exchanged with their elements and the Fermi level at the valence edge of amorphous InGaZn₄O₇"}, {"quantity": "the level +3/+2, in eV over the valence edge of amorphous InGaZn₄O₇", "methods_and_checks": ["Plane-wave PAW DFT, with waves that fade out about a cutoff of 510 eV and end at 561, the one k-point (¼, ¼, ¼) and 0.01 eV of Gaussian smearing. The meta-GGA r²SCAN and the screened hybrid HSE06 each relaxed all the atoms, at a fixed lattice. Each cell is a periodic stack of 200 to 350 atoms or so, and a charge's images are corrected for in a model of layered dielectrics. Each charge has the lowest form that a search found near that site with the charge kept at the defect. Where a level lies outside the stack's gap, one of its charges is only metastable, and may lie several eV over a form that gives its carrier to the bands. A layer's band edges are calculated apart, in the same functional on a k-mesh, and lined up by the potential at its inner atoms. They are the bulk material's, and lack a thin layer's confinement, though a monolayer's are those of the lone sheet. A crystal's have r²SCAN's shift from spin–orbit coupling, which nothing else has, and a glass's lie in the tails of its bands. Against 10 measured levels of dangling bonds at Si and SiC under SiO₂, HSE06 was 0.58 eV off on average (28% of the gap). That failed our check, as it did no better between like cases than predicting no change. On Si its +1/0 levels were on average 0.31 eV too low (28%), and its 0/−1 levels 0.13 eV too high (12%). Against 46 measured levels of main-group defects in bulk crystals, placed in the middle of such stacks' channels, HSE06 gave a value for 43, and was 0.13 eV off on average (7% of the gap). That missed our marks, but beat predicting no change between like cases. Against 24 measured levels of transition metals placed likewise, HSE06 was 0.18 eV off on average (13% of the gap). That passed our check. Against 9 measured levels in insulators, which are less surely assigned, HSE06 gave a value for 7, and was 0.54 eV off on average (8% of the insulator's calculated gap), mostly too low. That missed our marks, but beat predicting no change between like cases. Against 36 measured valence offsets at insulators, HSE06 was 0.73 eV off on average (36% of their size), mostly too low. That missed our marks, but beat predicting no change between like cases. HSE06's isotropic hyperfine couplings were a median of 22% from 9 measured ones. That missed our marks, but beat predicting no change between like cases."], "members": [{"member": "in charge +3, 0.6 Å into the amorphous Al₂O₃ from interface 2, amorphous InGaZn₄O₇ over amorphous Al₂O₃; in charge +2, 0.4 Å into the amorphous Al₂O₃ from interface 2, amorphous InGaZn₄O₇ over amorphous Al₂O₃ (started beside O113)", "note": "In HSE06 these atoms have left their sites in the clean stack, by up to 2.2 Å: in charge +3 and +2, Al152; in charge +1 and 0, O82. The energies and levels of such a charge include that rearrangement. In HSE06's charge +3 and +2 the added atom has pushed one of the stack's own over 2 Å away. The place given is the added atom's, and the trap may lie several Å from it.", "HSE06": 0.56, "HISS": 0.94, "TASK": -0.17}, {"member": "in charge +3, 4.1 Å into the amorphous InGaZn₄O₇ from interface 2, amorphous InGaZn₄O₇ over amorphous Al₂O₃; in charge +2, 3.5 Å into the amorphous InGaZn₄O₇ from interface 2, amorphous InGaZn₄O₇ over amorphous Al₂O₃ (started beside O139)", "note": "In HSE06 these two charges are never the lowest together. In charge +3 and +2 the atoms ended in different forms in HSE06 and r²SCAN, so part of their difference is one of structure. In HSE06's charge +4, +3 and +2 the stack has rebonded well beyond the defect, and an atom over 5 Å away has moved by over 1 Å. Its energy and levels include that rearrangement.", "HSE06": 0.46, "HISS": 0.84, "TASK": -0.47, "r²SCAN": -0.35}, {"member": "in charge +3, 6.7 Å into the amorphous InGaZn₄O₇ from interface 1, amorphous InGaZn₄O₇ under amorphous Al₂O₃; in charge +2, 5.7 Å into the amorphous InGaZn₄O₇ from interface 2, amorphous InGaZn₄O₇ over amorphous Al₂O₃ (started beside O71)", "note": "In HSE06 these two charges are never the lowest together. In HSE06 these atoms have left their sites in the clean stack, by up to 1.9 Å: in charge +4 and +3, Zn51. The energies and levels of such a charge include that rearrangement. In charge +3 the atoms ended in different forms in HSE06 and r²SCAN, so part of their difference is one of structure. In HSE06's charge +4 and +3 the stack has rebonded well beyond the defect, and an atom over 5 Å away has moved by over 1 Å. Its energy and levels include that rearrangement. In HSE06's charge +4 and +3 the atoms that have moved or rebonded reach nearly or right across the cell, so that form may need its own periodic images. A cell of twice the area gave no check of it. In HSE06 the far atoms' potential fits the model of charge +4 poorly, so its correction is less sure.", "HSE06": 0.89, "HISS": 1.23, "TASK": 0.5, "r²SCAN": 0.21}], "agreement": {"margin": 0.05, "HISS against HSE06": {"on_each_member's_sign": {"agree": 3, "disagree": 0}, "on_each_pair's_order": {"agree": 3, "disagree": 0}, "mean_difference": 0.367, "mean_absolute_difference_as_percent_of_the_mean_size": 57.6, "mean_absolute_difference_in_changes_between_members_as_percent_of_their_mean_size": 9.3}, "TASK against HSE06": {"on_each_member's_sign": {"agree": 1, "disagree": 2}, "on_each_pair's_order": {"agree": 3, "disagree": 0}, "mean_difference": -0.683, "mean_absolute_difference_as_percent_of_the_mean_size": 107.3, "mean_absolute_difference_in_changes_between_members_as_percent_of_their_mean_size": 125.6}, "r²SCAN against HSE06": {"on_each_member's_sign": {"agree": 1, "disagree": 1}, "on_each_pair's_order": {"agree": 1, "disagree": 0}, "mean_difference": -0.745, "mean_absolute_difference_as_percent_of_the_mean_size": 110.4, "mean_absolute_difference_in_changes_between_members_as_percent_of_their_mean_size": 30.2}}}, {"quantity": "the level +4/+2, in eV over the valence edge of amorphous InGaZn₄O₇", "methods_and_checks": ["Plane-wave PAW DFT, with waves that fade out about a cutoff of 510 eV and end at 561, the one k-point (¼, ¼, ¼) and 0.01 eV of Gaussian smearing. The meta-GGA r²SCAN and the screened hybrid HSE06 each relaxed all the atoms, at a fixed lattice. Each cell is a periodic stack of 200 to 350 atoms or so, and a charge's images are corrected for in a model of layered dielectrics. Each charge has the lowest form that a search found near that site with the charge kept at the defect. Where a level lies outside the stack's gap, one of its charges is only metastable, and may lie several eV over a form that gives its carrier to the bands. A layer's band edges are calculated apart, in the same functional on a k-mesh, and lined up by the potential at its inner atoms. They are the bulk material's, and lack a thin layer's confinement, though a monolayer's are those of the lone sheet. A crystal's have r²SCAN's shift from spin–orbit coupling, which nothing else has, and a glass's lie in the tails of its bands. Against 10 measured levels of dangling bonds at Si and SiC under SiO₂, HSE06 was 0.58 eV off on average (28% of the gap). That failed our check, as it did no better between like cases than predicting no change. On Si its +1/0 levels were on average 0.31 eV too low (28%), and its 0/−1 levels 0.13 eV too high (12%). Against 46 measured levels of main-group defects in bulk crystals, placed in the middle of such stacks' channels, HSE06 gave a value for 43, and was 0.13 eV off on average (7% of the gap). That missed our marks, but beat predicting no change between like cases. Against 24 measured levels of transition metals placed likewise, HSE06 was 0.18 eV off on average (13% of the gap). That passed our check. Against 9 measured levels in insulators, which are less surely assigned, HSE06 gave a value for 7, and was 0.54 eV off on average (8% of the insulator's calculated gap), mostly too low. That missed our marks, but beat predicting no change between like cases. Against 36 measured valence offsets at insulators, HSE06 was 0.73 eV off on average (36% of their size), mostly too low. That missed our marks, but beat predicting no change between like cases. HSE06's isotropic hyperfine couplings were a median of 22% from 9 measured ones. That missed our marks, but beat predicting no change between like cases."], "members": [{"member": "in charge +4, 4.4 Å into the amorphous InGaZn₄O₇ from interface 2, amorphous InGaZn₄O₇ over amorphous Al₂O₃; in charge +2, 3.5 Å into the amorphous InGaZn₄O₇ from interface 2, amorphous InGaZn₄O₇ over amorphous Al₂O₃ (started beside O139)", "note": "In charge +3 and +2 the atoms ended in different forms in HSE06 and r²SCAN, so part of their difference is one of structure. In HSE06's charge +4, +3 and +2 the stack has rebonded well beyond the defect, and an atom over 5 Å away has moved by over 1 Å. Its energy and levels include that rearrangement.", "HSE06": 1.59, "HISS": 2.06, "TASK": 0.79, "r²SCAN": 0.66}, {"member": "in charge +4, 6.7 Å into the amorphous InGaZn₄O₇ from interface 1, amorphous InGaZn₄O₇ under amorphous Al₂O₃; in charge +2, 5.7 Å into the amorphous InGaZn₄O₇ from interface 2, amorphous InGaZn₄O₇ over amorphous Al₂O₃ (started beside O71)", "note": "In HSE06 these atoms have left their sites in the clean stack, by up to 1.9 Å: in charge +4 and +3, Zn51. The energies and levels of such a charge include that rearrangement. In charge +3 the atoms ended in different forms in HSE06 and r²SCAN, so part of their difference is one of structure. In HSE06's charge +4 and +3 the stack has rebonded well beyond the defect, and an atom over 5 Å away has moved by over 1 Å. Its energy and levels include that rearrangement. In HSE06's charge +4 and +3 the atoms that have moved or rebonded reach nearly or right across the cell, so that form may need its own periodic images. A cell of twice the area gave no check of it. In HSE06 the far atoms' potential fits the model of charge +4 poorly, so its correction is less sure.", "HSE06": 2.28, "HISS": 2.7, "r²SCAN": 1.38}]}, {"quantity": "the level +4/+3, in eV over the valence edge of amorphous InGaZn₄O₇", "methods_and_checks": ["Plane-wave PAW DFT, with waves that fade out about a cutoff of 510 eV and end at 561, the one k-point (¼, ¼, ¼) and 0.01 eV of Gaussian smearing. The meta-GGA r²SCAN and the screened hybrid HSE06 each relaxed all the atoms, at a fixed lattice. Each cell is a periodic stack of 200 to 350 atoms or so, and a charge's images are corrected for in a model of layered dielectrics. Each charge has the lowest form that a search found near that site with the charge kept at the defect. Where a level lies outside the stack's gap, one of its charges is only metastable, and may lie several eV over a form that gives its carrier to the bands. A layer's band edges are calculated apart, in the same functional on a k-mesh, and lined up by the potential at its inner atoms. They are the bulk material's, and lack a thin layer's confinement, though a monolayer's are those of the lone sheet. A crystal's have r²SCAN's shift from spin–orbit coupling, which nothing else has, and a glass's lie in the tails of its bands. Against 10 measured levels of dangling bonds at Si and SiC under SiO₂, HSE06 was 0.58 eV off on average (28% of the gap). That failed our check, as it did no better between like cases than predicting no change. On Si its +1/0 levels were on average 0.31 eV too low (28%), and its 0/−1 levels 0.13 eV too high (12%). Against 46 measured levels of main-group defects in bulk crystals, placed in the middle of such stacks' channels, HSE06 gave a value for 43, and was 0.13 eV off on average (7% of the gap). That missed our marks, but beat predicting no change between like cases. Against 24 measured levels of transition metals placed likewise, HSE06 was 0.18 eV off on average (13% of the gap). That passed our check. Against 9 measured levels in insulators, which are less surely assigned, HSE06 gave a value for 7, and was 0.54 eV off on average (8% of the insulator's calculated gap), mostly too low. That missed our marks, but beat predicting no change between like cases. Against 36 measured valence offsets at insulators, HSE06 was 0.73 eV off on average (36% of their size), mostly too low. That missed our marks, but beat predicting no change between like cases. HSE06's isotropic hyperfine couplings were a median of 22% from 9 measured ones. That missed our marks, but beat predicting no change between like cases."], "members": [{"member": "in charge +4, 4.4 Å into the amorphous InGaZn₄O₇ from interface 2, amorphous InGaZn₄O₇ over amorphous Al₂O₃; in charge +3, 4.1 Å into the amorphous InGaZn₄O₇ from interface 2, amorphous InGaZn₄O₇ over amorphous Al₂O₃ (started beside O139)", "note": "In HSE06 these two charges are never the lowest together. In charge +3 and +2 the atoms ended in different forms in HSE06 and r²SCAN, so part of their difference is one of structure. In HSE06's charge +4, +3 and +2 the stack has rebonded well beyond the defect, and an atom over 5 Å away has moved by over 1 Å. Its energy and levels include that rearrangement.", "HSE06": 2.73, "HISS": 3.29, "TASK": 2.04, "r²SCAN": 1.67}, {"member": "in charge +4, 6.7 Å into the amorphous InGaZn₄O₇ from interface 1, amorphous InGaZn₄O₇ under amorphous Al₂O₃; in charge +3, 6.7 Å into the amorphous InGaZn₄O₇ from interface 1, amorphous InGaZn₄O₇ under amorphous Al₂O₃ (started beside O71)", "note": "In HSE06 these two charges are never the lowest together. In HSE06 these atoms have left their sites in the clean stack, by up to 1.9 Å: in charge +4 and +3, Zn51. The energies and levels of such a charge include that rearrangement. In charge +3 the atoms ended in different forms in HSE06 and r²SCAN, so part of their difference is one of structure. In HSE06's charge +4 and +3 the stack has rebonded well beyond the defect, and an atom over 5 Å away has moved by over 1 Å. Its energy and levels include that rearrangement. In HSE06's charge +4 and +3 the atoms that have moved or rebonded reach nearly or right across the cell, so that form may need its own periodic images. A cell of twice the area gave no check of it. In HSE06 the far atoms' potential fits the model of charge +4 poorly, so its correction is less sure.", "HSE06": 3.67, "HISS": 4.17, "TASK": 2.73, "r²SCAN": 2.55}], "agreement": {"margin": 0.05, "HISS against HSE06": {"on_each_member's_sign": {"agree": 2, "disagree": 0}, "on_each_pair's_order": {"agree": 1, "disagree": 0}, "mean_difference": 0.53, "mean_absolute_difference_as_percent_of_the_mean_size": 16.6, "mean_absolute_difference_in_changes_between_members_as_percent_of_their_mean_size": 6.4}, "TASK against HSE06": {"on_each_member's_sign": {"agree": 2, "disagree": 0}, "on_each_pair's_order": {"agree": 1, "disagree": 0}, "mean_difference": -0.815, "mean_absolute_difference_as_percent_of_the_mean_size": 25.5, "mean_absolute_difference_in_changes_between_members_as_percent_of_their_mean_size": 26.6}, "r²SCAN against HSE06": {"on_each_member's_sign": {"agree": 2, "disagree": 0}, "on_each_pair's_order": {"agree": 1, "disagree": 0}, "mean_difference": -1.09, "mean_absolute_difference_as_percent_of_the_mean_size": 34.1, "mean_absolute_difference_in_changes_between_members_as_percent_of_their_mean_size": 6.4}}}, {"quantity": "the formation energy of charge +4, in eV, with atoms exchanged with their elements and the Fermi level at the valence edge of amorphous InGaZn₄O₇"}]}